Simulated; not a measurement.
{"formula": "Ta3FeB7", "space_group": "Cmcm", "property": "relaxed structure and formation energy", "method": {"name": "r²SCAN", "program": "dft", "known_error": "On alloys and other crystals with few anions or none in our tests, it missed measured formation enthalpies by 0.05 eV per atom and volumes by 1.5% on average. Its competing phases and elements may have used any of our builds. Put on one zero, their energies agreed within 0.13 meV per atom in nine of ten, but about one magnetic run in fifty ended in another state."}, "notes": ["A learned potential took the relaxation's first steps, and DFT finished it. No distortion of lower symmetry was looked for, except any that an order of spins or orbitals brings, so the crystal may be unstable against one.", "The values with spin–orbit coupling rest on a further run, with no atom moved. All the others leave it out.", "The hull is built from a list of measured and predicted phases of these elements, in the same method. Most of those were relaxed by a learned potential and then loosely by DFT, which in a few left the potential's cell as it was.", "In our tests the cohesive energies of 22 transition metals missed by 0.4 eV per atom on average, and a compound carries its elements' errors in proportion.", "The states at the Fermi level are averaged over about 0.1 eV.", "A label such as Ta1 counts that element's sites, in the structure's order.", "The formation energy is relative to bcc Ta, ferromagnetic bcc Fe and α-rhombohedral B.", "Our list of phases has no other structure of this formula, so none was compared.", "r²SCAN puts the magnetic metals Cr, Fe and Co too low in energy beside many of their compounds, so one that has been made can seem unstable, most of all where that element is among its competing phases. In our tests, the formation energies of CoSb, Co₂P, Zr₂Co, HfCo₂, FeGe, FeSi and Cr₃Si lay about 0.1 to 0.2 eV per atom above measured ones, but those of Pt's alloys with Cr or Fe (CrPt₃, FePt, FePt₃ and Fe₃Pt) lay about as far below."], "values": {"formation_energy_eV_per_atom": -0.612, "energy_above_hull_meV_per_atom": 51, "cohesive_energy_eV_per_atom": 7.15, "band_gap_eV": 0.0, "states_at_fermi_level_per_eV_per_atom": 0.22, "unenhanced_sommerfeld_coefficient_mJ_per_K2_per_mol_of_atoms": 0.53, "density_g_per_cm3": 11.4, "volume_Å3_per_atom": 8.93, "magnetic_order": "none", "formation_energy_with_spin_orbit_eV_per_atom": -0.607, "band_gap_with_spin_orbit_eV": 0.0, "states_at_fermi_level_with_spin_orbit_per_eV_per_atom": 0.23, "dimensions_of_bonding": 3, "is_polar": false, "nearest_neighbours_Å": {"B–B": 1.7, "Fe–B": 2.14, "Ta–B": 2.37}, "neighbours": {"Ta1": "11 B at 2.46 to 2.60 Å, 1 Fe at 2.85 Å and 8 Ta (4 at 3.10, 2 at 3.16 and 2 at 3.34 Å)", "Ta2": "11 B at 2.37 to 2.45 Å, 2 Fe at 2.78 and 2.81 Å and 7 Ta at 3.10 to 3.42 Å", "Fe": "10 B (4 at 2.14, 4 at 2.15 and 2 at 2.30 Å) and 5 Ta (2 at 2.78, 2 at 2.81 and 1 at 2.85 Å)", "B1": "2 B at 1.80 Å (98° apart), 2 Fe at 2.30 Å and 5 Ta (4 at 2.39 and 1 at 2.60 Å)", "B2": "3 B (1 at 1.70 and 2 at 1.81 Å) and 6 Ta at 2.37 to 2.50 Å", "B3": "3 B (1 at 1.70, 1 at 1.73 and 1 at 1.74 Å), 2 Fe at 2.15 Å and 4 Ta (2 at 2.42 and 2 at 2.46 Å)", "B4": "3 B (1 at 1.70, 1 at 1.74 and 1 at 1.80 Å), 2 Fe at 2.14 Å and 4 Ta (2 at 2.37 and 2 at 2.43 Å)"}, "shortest_distances_of_other_pairs_Å": {"Fe–Fe": 3.16}, "lowest_mixture_of_other_formulas": [{"formula": "Ta5B12", "space_group": "R-3m", "share_of_atoms": 0.724, "formation_energy_eV_per_atom": -0.711, "structure_is_from": "our own calculations"}, {"formula": "Ta3B4", "space_group": "Immm", "share_of_atoms": 0.139, "formation_energy_eV_per_atom": -0.827, "structure_is_from": "the Materials Project"}, {"formula": "Fe2B", "space_group": "I4/mcm", "share_of_atoms": 0.136, "formation_energy_eV_per_atom": -0.243, "structure_is_from": "the Materials Project"}], "energy_above_that_mixture_meV_per_atom": 51}, "structure": {"cell": {"a": 3.158, "b": 14.24, "c": 8.74}, "sites": [["Ta", "4c", 0, 0.2494, 0.25], ["Ta", "8f", 0, 0.1071, 0.5543], ["Fe", "4c", 0, 0.0493, 0.25], ["B", "4c", 0, 0.4317, 0.25], ["B", "8f", 0, 0.2728, 0.5337], ["B", "8f", 0, 0.368, 0.6513], ["B", "8f", 0, 0.4853, 0.5944]], "relaxed_in": "r²SCAN", "before_relaxation": {"source": "a calculated one from the Alexandria database", "space_group": "Cmcm", "cell": {"a": 3.177, "b": 14.345, "c": 8.76}, "sites": [["Ta", "4c", 0, 0.2488, 0.25], ["Ta", "8f", 0, 0.107, 0.5549], ["Fe", "4c", 0, 0.0495, 0.25], ["B", "4c", 0, 0.4316, 0.25], ["B", "8f", 0, 0.273, 0.5333], ["B", "8f", 0, 0.3682, 0.6511], ["B", "8f", 0, 0.4855, 0.5945]]}}, "notes_on_the_results": {"notes": ["The relaxed crystal is itself among the listed phases, one from Alexandria.", "No lower state came from starting with parallel or opposed spins."]}, "run_times": {"relaxation_and_ground_state": ["The learned potential PET-OMat, first guess at the structure, which DFT may not use (22 atoms): 13 s on 4 vCPUs (AMD EPYC).", "r²SCAN single point (22 atoms, 81 k-points, spin-polarised): 19 s on 4 vCPUs (AMD EPYC).", "r²SCAN single point, 17 runs: from 7 s (22 atoms, 240 k-points, light settings) to 2.7 min (44 atoms, 224 k-points, spin-polarised) on 16 vCPUs (AMD EPYC), summing to 11 min.", "r²SCAN relaxation, 5 runs: from 15 s (22 atoms, 240 k-points, 6 steps) to 64 s (44 atoms, 90 k-points, spin-polarised, 8 steps) on 16 vCPUs (AMD EPYC), summing to 3.5 min.", "r²SCAN single point with band energies (22 atoms, 240 k-points, bands at 204 k-points): 18 s on 16 vCPUs (AMD EPYC).", "r²SCAN single point with density of states (22 atoms, 108 k-points, 864-point k-mesh for the density of states): 11 s on 16 vCPUs (AMD EPYC).", "r²SCAN+SOC single point with density of states (22 atoms, 108 k-points, 864-point k-mesh for the density of states): 41 s on 16 vCPUs (AMD EPYC).", "Together these used 4.1 vCPU-hours."]}}